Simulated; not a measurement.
{"formula": "CuHfSnS3", "space_group": "Pmma", "property": "Mössbauer parameters", "of": {"nucleus": "119Sn"}, "method": {"name": "r²SCAN+rVV10", "program": "dft", "known_error": "In our tests its isomer shifts missed 27 measured ones by 0.12 mm/s on average, and its splittings were typically a quarter off, and too large for tin(II)."}, "notes": ["The parameters are for atoms at rest. Velocities are for the γ ray of 23.87 keV. The splitting has the sign of eQVzz, for the excited level's tabulated quadrupole moment Q of −132 mb (Stone, IAEA, INDC(NDS)-0833, 2021).", "The isomer shift is against CaSnO₃ or SnO₂, from the density at the nucleus by a straight line that is fitted to the measured shifts of 27 sites. How well it ranks similar crystals hasn't been tested.", "Spin–orbit coupling is left out, which can move the gradients at and beside Hf and Sn. In our tests it moved some heavy elements' by next to nothing, and Bi's in Bi₂Se₃ by over half."], "values": {"sites": {"Sn": {"isomer_shift_mm_per_s": 3.41, "quadrupole_splitting_mm_per_s": 2.24, "Vzz_1e21_V_per_m2": -27.0, "asymmetry": 0.14, "Vzz_axis": "along b"}}}, "structure": {"cell": {"a": 9.646, "b": 3.553, "c": 7.396}, "sites": [["Cu", "2e", 0.25, 0, 0.0911], ["Hf", "2b", 0, 0.5, 0], ["Sn", "2e", 0.25, 0, 0.4986], ["S", "2f", 0.25, 0.5, 0.8915], ["S", "4i", 0.0441, 0, 0.2425]], "relaxed_in": "r²SCAN+rVV10", "starting_structure": "a calculated one from the Alexandria database"}, "ground_state": {"method": "r²SCAN+rVV10", "program": "dft", "energy_above_hull_meV_per_atom": 106, "magnetic_order": "none"}, "notes_on_the_results": {"notes": ["By Löwdin's projections, Sn's valence shell holds 1.85 s and 1.87 p electrons, of which the p orbital along the axis of Vzz holds 0.88 electrons, and the two across it 0.49 each on average. These counts move charge from anions to cations, so they compare only between sites with like neighbours, and to about 0.03 electron. In our tests such counts followed large changes of a gradient, but not always those of about 10%. In a few test crystals an s electron was worth about +3.6 mm/s of shift, and a p electron −0.4.", "The remaining notes are on the crystal's structure and ground state.", "The crystal's relaxation began in space group P2_1/m with 12 atoms in the primitive cell, and ended within 0.03 Å of the higher symmetry of space group Pmma."]}, "run_times": {"this_property": ["r²SCAN+rVV10 single point with electric field gradients, 2 runs (12 atoms): 18 s (352 k-points) and 34 s (720 k-points) on 16 vCPUs (AMD EPYC).", "r²SCAN+rVV10 single point (12 atoms, 352 k-points): 41 s on 16 vCPUs (Intel Xeon).", "Together these used 25 vCPU-minutes."]}}